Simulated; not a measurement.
{"formula": "SmRhIn", "space_group": "P-62m", "property": "surface energy and work function", "of": {"face": "(0 0 0 1)", "terminations": ["Sm3Rh, with Rh2In3 at 1.99 Å beneath it as cut", "Rh2In3, with Sm3Rh at 1.99 Å beneath it as cut"]}, "method": {"name": "r²SCAN on a slab", "program": "our DFT code", "known_error": "In our r²SCAN tests, work functions were 0.2 eV too low on average and up to 0.7 (37 faces of 16 crystals), and five elements' mean surface energies within 21% of measurement; compounds' are untested."}, "notes": ["The surface stress is rough: in our test on one face of a metal, it went from 0.8 to 1.9 N/m with the mesh and the thickness.", "The cut breaks 18.3 Sm–In (3.24 to 3.35 Å), 12.2 Sm–Rh (3.03 Å) and 6.1 Rh–In (2.75 Å) bonds per nm², for the two new faces together.", "The slab's two sides differ, so its energy and stress are their means, and any pair of numbers is in the order of the terminations.", "The slab is bare and stoichiometric. A learned potential (PET-OMat) chose its cut and starting positions, from which r²SCAN relaxed it, with its middle held. A reconstruction may have been missed, and no other thickness was tried.", "The remaining notes are on the crystal's structure and ground state.", "A real form can lie above another if it is made at high pressure or temperature. DFT can also misrank two forms, as r²SCAN puts rutile above anatase, and hcp Co above bcc.", "Sm is calculated as trivalent, with its 4f electrons held in the core, so their moment and levels are left out. Its PAW file is pslibrary's, regenerated with an added f projector that was set by agreement with VASP."], "caution": "The crystal's structure or ground state is in some doubt; see the notes after the results.", "values": {"mean_surface_energy_J_per_m2": 1.32, "work_function_eV": [3.06, 4.11], "mean_tensile_surface_stress_averaged_over_directions_N_per_m": 0.9, "outer_atoms_move_out_from_slab_middle_A": [{"Sm": -0.11, "Rh": -0.1}, {"Rh": -0.27, "In": 0.03}]}, "structure": {"cell": {"a": 7.541, "c": 3.983}, "sites": [["Sm", "3f", 0.4094, 0, 0], ["Rh", "1a", 0, 0, 0], ["Rh", "2d", "1/3", "2/3", 0.5], ["In", "3g", 0.7477, 0, 0.5]], "relaxed_in": "r²SCAN", "starting_structure": "a measured one from the Crystallography Open Database", "slab": {"atoms": 27, "thickness_A": 11.9, "surface_cell": {"a": 7.54, "b": 7.54, "gamma": 120.0}}}, "ground_state": {"method": "r²SCAN", "program": "our DFT code", "energy_above_hull_meV_per_atom": 6, "magnetic_order_without_4f_moments": "none"}, "notes_on_the_results": {"notes": ["The remaining notes are on the crystal's structure and ground state.", "The crystal lies 6 meV per atom above another structure of this formula, one built by analogy with a form of LuRhIn, in space group Pnma."]}, "run_times": {"this_property": ["The learned potential PET-OMat, first guess at the structure, which DFT may not use (9 atoms): 11 s on 4 vCPUs (AMD EPYC).", "The learned potential PET-OMat, screening and relaxations of candidate slabs, 3 runs (at most 112 atoms): from 23 s (1 face) to 4.3 min (10 faces) on 16 vCPUs, summing to 5.3 min.", "Our DFT code, r²SCAN relaxation in a fixed cell, 3 runs (cell with vacuum): from 27 s (27 atoms, 25 k-points, 4 steps) to 71 s (36 atoms, 25 k-points, 6 steps) on 16 vCPUs (AMD EPYC), summing to 2.1 min.", "Our DFT code, r²SCAN single point, 3 runs (cell with vacuum): from 31 s (27 atoms, 64 k-points) to 81 s (36 atoms, 49 k-points) on 16 vCPUs (AMD EPYC), summing to 2.5 min.", "Our DFT code, r²SCAN single point, 3 runs (9 atoms): from 33 s (1,088 k-points) to 2.2 min (1,176 k-points) on 4 vCPUs (AMD EPYC), summing to 4.6 min.", "Together these used 2.9 vCPU-hours.", "These runs were for 3 cuts of its faces together."]}}